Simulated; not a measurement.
{"formula": "MgMn6P4", "space_group": "P-6m2", "property": "magnetocrystalline anisotropy and orbital moments", "method": {"name": "r²SCAN with spin–orbit coupling, in the projected form, by second variation, summed by tetrahedra, without the spins' canting", "program": "dft", "known_error": "On 20 ferromagnetic metals in our tests, given their measured structures and orders, it had the measured easy direction for 16 and the anisotropy constant within a factor of two for 10, but another order can reverse its sign. r²SCAN has no unique form for spins that can tilt. On 60 random magnets with small cells, in the DFT code but with smearing, older PAW data and coarser k-meshes, the spin–orbit part in its multicollinear form, which we trust less, differed from the projected form's by a median of 21%, and had the other sign for 6."}, "notes": ["The anisotropy is for 0 K, and includes the dipolar energy. We haven't tested the orbital moments against measurements.", "The remaining notes are on the crystal's structure and ground state.", "A non-collinear magnetic order, of which none was calculated, may be lower.", "r²SCAN can give a metal moments that are too large, or that the real one lacks, and can choose the wrong order."], "caution": "The crystal's structure or ground state is in some doubt; see the notes after the results.", "structure": {"cell": {"a": 6.961, "c": 3.364}, "sites": [["Mg", "1a", 0, 0, 0], ["Mn", "3j", 0.5335, 0.4665, 0], ["Mn", "3k", 0.2015, 0.7985, 0.5], ["P", "1c", "1/3", "2/3", 0], ["P", "3k", 0.8206, 0.1794, 0.5]], "relaxed_in": "r²SCAN", "starting_structure": "a calculated one, made by putting other elements into a structure from the Materials Project or the Crystallography Open Database and relaxing it with the learned potential PET-OMat"}, "values": {"anisotropy_constant_MJ_per_m3": 0.03, "anisotropy_energy_meV_per_magnetic_atom": 0.0044, "easy_axis": "b", "hard_axis": "[210]", "direction_is_clear_of_the_k_point_error": true, "orbital_moments_μB": {"spins along b": {"Mn1": 0.015, "Mn2": 0.02}, "spins along c": {"Mn1": 0.016, "Mn2": 0.019}}}, "ground_state": {"method": "r²SCAN", "program": "dft", "energy_above_hull_meV_per_atom": 25, "magnetic_order": "antiferromagnetic"}, "notes_on_the_results": {"notes": ["In the calculated order, spins are parallel out to 2.75 Å, and opposed in 2/3 of the Mn1–Mn1 pairs at 2.78 Å and in none at 3.36 Å. An element's sites are numbered as they come in the structure. The real crystal's pattern can be another.", "Spin–orbit coupling is added to the collinear state by second variation. In r²SCAN the spin moments within atomic spheres are Mn1 ±2.79 and ±2.72; Mn2 ±2.53 and ±2.36; P1 ±0.15; P2 ±0.14 and 0.00 μB.", "The easiest direction is b. Spins along c cost 0.0044 meV per magnetic atom more, and along [210], the hardest, 0.0410. The barrier between the first two is K = 0.0299 MJ/m³, to within about 0.0091 from the k-points and how they are summed. The order has less symmetry than the crystal, and this is for the domain whose spins are reversed by the shortest step along [110] and kept by that along b.", "In meV per magnetic atom, the energy along c less that along b is made of +0.0187 from spin–orbit coupling in second variation with smearing, +0.0008 from removing the smearing and −0.0151 from the dipolar fields between the atoms (without a sample's shape). Half the change in each element's spin–orbit energy is Mg −0.0002, Mn +0.0171, P +0.0015. That splits what two elements cause together equally between them, and would add up to the first part if second order were exact.", "Orbital moments are means over a site's atoms, projected on orthogonalised (Löwdin) atomic orbitals, in second variation, and positive where parallel to the atom's spin.", "The dipolar part is summed over the spin density of the run without spin–orbit coupling. It leaves out each atom's field on itself, taking an atom to be all the points that lie nearest to it.", "In its projected form, r²SCAN sees the spin density only along the direction that is being tested, so a tilt of the spins away from that direction has no exchange field. Symmetry lets the spins cant when they lie along some of these directions. The projected form leaves out the energy of that canting, which can exceed the whole anisotropy, and reverse its sign.", "The finest k-mesh has 1,296 points. The directions' energies are summed on it by tetrahedra, which have no smearing but converge more slowly with the k-mesh. The density, the spin and orbital moments and the elements' shares have a Gaussian smearing of 0.1 eV. The PAW data and the cutoff, of 528 eV, are the defaults of the DFT code.", "The remaining notes are on the crystal's structure and ground state.", "In its magnetic order, a distortion shifts atoms by up to 0.03 Å, which is averaged out in the structure that is given."]}, "run_times": {"this_property": ["r²SCAN single point (22 atoms, 162 k-points, spin-polarised): 60 s on 8 vCPUs (Intel Xeon).", "NumPy and SciPy, dipolar sum over the spin density: 10 s on 8 vCPUs (Intel Xeon).", "r²SCAN single point with force-theorem magnetic anisotropy, continued from the converged state (22 atoms, 162 k-points, 1,296-point k-mesh for the non-self-consistent bands, spin-polarised): 21 min on 8 vCPUs (Intel Xeon).", "Together these used 2.9 vCPU-hours."]}}